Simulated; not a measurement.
{"formula": "SrLa3MgAlO8", "space_group": "Amm2", "property": "Raman spectrum", "method": {"name": "harmonic modes at Γ, from force constants, Born charges and Raman tensors by perturbation theory in r²SCAN, with Placzek's formula for a powder's areas at 532 nm and 300 K, off resonance", "program": "The DFT code, with our own scripts for the modes, their symmetries and their areas", "known_error": "In our tests on 40 insulators, half of 110 measured Raman lines were met within 1.4%, and nine in ten within 7%; the line of largest area was the one that is measured strongest in 8 of 10 crystals (whose spectra we took from memory), and no efficiency was set against a measured one."}, "notes": ["Strongest means of largest area. Widths aren't calculated, and a narrow line may stand taller.", "Only a few kinds of bond are examined in naming a mode's motion, so it may also stretch others.", "Wavevectors q are in the reciprocal axes of the conventional cell.", "The remaining notes are on the crystal's structure and ground state.", "The gap in r²SCAN is typically 20 to 30% too narrow, by our tests."], "caution": "Some of these results are doubtful; see the notes after them.", "values": {"lines_allowed_by_symmetry": 39, "strongest_line_cm-1": 457, "strongest_line_percent_of_area": 14, "strongest_line_efficiency_1e-9_per_cm_per_sr": 35, "total_efficiency_1e-9_per_cm_per_sr": 250, "lines": [{"frequency_cm-1": 50, "symmetry": "B1", "area_percent_of_strongest": 3, "kinetic_energy_and_motion": "O 68%, La 31%"}, {"frequency_cm-1": 76, "symmetry": "B2", "area_percent_of_strongest": 69, "kinetic_energy_and_motion": "La 73%, O 27%"}, {"frequency_cm-1": 95, "symmetry": "B1", "area_percent_of_strongest": 9, "kinetic_energy_and_motion": "La 87%"}, {"frequency_cm-1": 97, "symmetry": "B2", "area_percent_of_strongest": 37, "kinetic_energy_and_motion": "La 72%, O 24%"}, {"frequency_cm-1": 114, "symmetry": "B2", "area_percent_of_strongest": 5, "kinetic_energy_and_motion": "La 45%, O 28%, Sr 26%"}, {"frequency_cm-1": 132, "symmetry": "B1", "area_percent_of_strongest": 6, "kinetic_energy_and_motion": "La 44%, Sr 38%, O 16%"}, {"frequency_cm-1": 133, "symmetry": "A1", "area_percent_of_strongest": 11, "kinetic_energy_and_motion": "La 84%"}, {"frequency_cm-1": 151, "symmetry": "B1", "area_percent_of_strongest": 12, "kinetic_energy_and_motion": "La 53%, O 28%, Sr 19%"}, {"frequency_cm-1": 158, "symmetry": "B2", "area_percent_of_strongest": 1, "kinetic_energy_and_motion": "Sr 54%, O 38%"}, {"frequency_cm-1": 163, "symmetry": "B1", "area_percent_of_strongest": 3, "kinetic_energy_and_motion": "O 65%, Sr 22%"}, {"frequency_cm-1": 168, "symmetry": "A1", "area_percent_of_strongest": 4, "kinetic_energy_and_motion": "La 62%, Sr 35%"}, {"frequency_cm-1": 173, "symmetry": "A2", "area_percent_of_strongest": 3, "kinetic_energy_and_motion": "O 100%"}, {"frequency_cm-1": 208, "symmetry": "A1", "area_percent_of_strongest": 51, "kinetic_energy_and_motion": "O 40%, Al 28%, La 21%; stretches Al–O"}, {"frequency_cm-1": 211, "symmetry": "B2", "area_percent_of_strongest": 15, "kinetic_energy_and_motion": "O 75%, La 17%"}, {"frequency_cm-1": 225, "symmetry": "A1", "area_percent_of_strongest": 10, "kinetic_energy_and_motion": "O 54%, Sr 22%, La 15%"}, {"frequency_cm-1": 234, "symmetry": "B2", "area_percent_of_strongest": 1, "kinetic_energy_and_motion": "O 77%, La 15%"}, {"frequency_cm-1": 241, "symmetry": "A1", "area_percent_of_strongest": 28, "kinetic_energy_and_motion": "La 52%, Al 33%"}, {"frequency_cm-1": 254, "symmetry": "B1", "area_percent_of_strongest": 80, "kinetic_energy_and_motion": "O 95%"}, {"frequency_cm-1": 258, "symmetry": "B2", "area_percent_of_strongest": 68, "kinetic_energy_and_motion": "O 92%"}, {"frequency_cm-1": 271, "symmetry": "B1", "area_percent_of_strongest": 10, "kinetic_energy_and_motion": "O 81%"}, {"frequency_cm-1": 277, "symmetry": "A1", "area_percent_of_strongest": 26, "kinetic_energy_and_motion": "Mg 83%"}, {"frequency_cm-1": 284, "symmetry": "B2", "area_percent_of_strongest": 4, "kinetic_energy_and_motion": "O 86%"}, {"frequency_cm-1": 301, "symmetry": "A2", "area_percent_of_strongest": 7, "kinetic_energy_and_motion": "O 100%"}, {"frequency_cm-1": 310, "symmetry": "B1", "area_percent_of_strongest": "<1", "kinetic_energy_and_motion": "O 84%"}, {"frequency_cm-1": 382, "symmetry": "B1", "area_percent_of_strongest": "<1", "kinetic_energy_and_motion": "O 100%"}, {"frequency_cm-1": 390, "symmetry": "A1", "area_percent_of_strongest": 17, "kinetic_energy_and_motion": "O 92%"}, {"frequency_cm-1": 395, "symmetry": "B2", "area_percent_of_strongest": 3, "kinetic_energy_and_motion": "O 98%"}, {"frequency_cm-1": 421, "symmetry": "A1", "area_percent_of_strongest": 74, "kinetic_energy_and_motion": "O 87%"}, {"frequency_cm-1": 425, "symmetry": "B1", "area_percent_of_strongest": 8, "kinetic_energy_and_motion": "O 48%, Mg 46%"}, {"frequency_cm-1": 428, "symmetry": "B2", "area_percent_of_strongest": 5, "kinetic_energy_and_motion": "Mg 49%, O 45%"}, {"frequency_cm-1": 457, "symmetry": "A1", "area_percent_of_strongest": 100, "kinetic_energy_and_motion": "O 99%"}, {"frequency_cm-1": 527, "symmetry": "A2", "area_percent_of_strongest": 4, "kinetic_energy_and_motion": "O 100%; stretches Al–O"}, {"frequency_cm-1": 533, "symmetry": "B2", "area_percent_of_strongest": 4, "kinetic_energy_and_motion": "Al 55%, Mg 29%"}, {"frequency_cm-1": 533, "symmetry": "B1", "area_percent_of_strongest": 3, "kinetic_energy_and_motion": "Al 57%, Mg 26%"}, {"frequency_cm-1": 543, "symmetry": "A1", "area_percent_of_strongest": 29, "kinetic_energy_and_motion": "O 100%"}, {"frequency_cm-1": 562, "symmetry": "A1", "area_percent_of_strongest": 4, "kinetic_energy_and_motion": "O 92%"}, {"frequency_cm-1": 706, "symmetry": "B2", "area_percent_of_strongest": "<1", "kinetic_energy_and_motion": "O 76%, Al 18%; stretches Al–O"}, {"frequency_cm-1": 708, "symmetry": "B1", "area_percent_of_strongest": "<1", "kinetic_energy_and_motion": "O 75%, Al 19%; stretches Al–O"}, {"frequency_cm-1": 738, "symmetry": "A1", "area_percent_of_strongest": 2, "kinetic_energy_and_motion": "O 100%; stretches Al–O"}], "optical_modes_by_where_symmetry_allows_them": {"Raman": "3A2", "Raman and infrared": "12A1 + 12B1 + 12B2"}, "mean_electronic_permittivity": 4.25}, "structure": {"cell": {"a": 5.396, "b": 5.415, "c": 12.601}, "sites": [["Sr", "2a", 0, 0, 0], ["La", "2a", 0, 0, 0.2799], ["La", "2b", 0.5, 0, 0.5041], ["La", "2b", 0.5, 0, 0.7825], ["Mg", "2b", 0.5, 0, 0.1374], ["Al", "2a", 0, 0, 0.6434], ["O", "2a", 0, 0, 0.4734], ["O", "2a", 0, 0, 0.8037], ["O", "2b", 0.5, 0, 0.3171], ["O", "2b", 0.5, 0, 0.968], ["O", "8f", 0.2435, 0.2397, 0.6443]], "relaxed_in": "r²SCAN", "starting_structure": "a calculated one from the Materials Project"}, "ground_state": {"method": "r²SCAN", "program": "dft", "energy_above_hull_meV_per_atom": 5, "magnetic_order": "none"}, "notes_on_the_results": {"notes": ["The line at 254 cm⁻¹ is 80% as strong as the strongest, so a small error could make them change places.", "In the vibration at 457 cm⁻¹, with the largest move of an atom taken as 0.1 Å, the first-order changes of length include 0.00 to +0.10 Å for Al–O (1.85 to 2.14 Å long, and changing most at 2.02), 0.00 to +0.10 Å for Mg–O (1.98 to 2.27 Å long, and changing most at 2.13), −0.10 to +0.02 Å for La–O (2.34 to 2.75 Å long, and changing most at 2.34) and −0.10 to +0.01 Å for Sr–O (2.47 to 2.73 Å long, and changing most at 2.47).", "For the three strongest lines, the sites with at least 15% of the kinetic energy are: O2 (48%) and O4 (46%) in the A1 line at 457 cm⁻¹; O3 (34%), O1 (26%) and O4 (25%) in the B1 line at 254 cm⁻¹; O3 (56%) and O1 (27%) in the A1 line at 421 cm⁻¹. An element's sites are numbered in the structure's order.", "Polar modes are given at their transverse frequencies, with only the Raman area that is scattered within about 15 cm⁻¹ of those. Their longitudinal and oblique waves scatter at other frequencies, up to 751 cm⁻¹, and are left out of the lines, the total and the shares.", "Its harmonic spectrum, by frozen waves, has a mode of 24i cm⁻¹ at the zone-boundary point q = (0, 0, 1), so the crystal may distort at 0 K, and all of this is for the undistorted structure."]}, "run_times": {"this_property": ["r²SCAN DFPT Γ-point phonons, permittivity and Born charges with their ground state (14 atoms, 75 k-points, further k-points of its own for the field's response): 3.6 min on 4 vCPUs (AMD EPYC 7R32).", "r²SCAN DFPT Γ-point phonons with their ground state (14 atoms, 200 k-points): 1.7 min on 4 vCPUs (AMD EPYC 9R45).", "r²SCAN DFPT Raman tensors and χ⁽²⁾ with their ground state (14 atoms, 3×3×3 k-mesh, 4×4×4 k-mesh for the density and further k-points of its own for the field's response): 67 s on 16 vCPUs (Intel Xeon).", "Together these used 39 vCPU-minutes."]}}